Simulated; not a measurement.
{"material": "amorphous Zn₆₅In₂₂W₇Si₆ oxide", "family": "amorphous oxide semiconductors", "design": {"base": "Zn", "second": "Si", "second_percent": 6, "third": "In", "third_percent": 22, "fourth": "W", "fourth_percent": 7}, "nominal_atomic_percent": {"In": 9.52, "O": 56.71, "Si": 2.6, "W": 3.03, "Zn": 28.14}, "method": "One cell of this glass, which learned potentials quenched from the melt and DFT then relaxed. One cell's values scatter about the glass's. Springs kept the hot anions from pairing. So fast a quench leaves more disorder than a real glass has, and the composition may really crystallise or unmix. VASP then calculated the cells in r²SCAN+rVV10 at one k-point, without spin. A cell counts as relaxed if no force is over 0.15 eV/Å. A learned potential proposes how the ions follow a strain or a field, and directions in which it slides are pinned. That can leave one cell's modulus a fifth too high. The moduli are Voigt's averages, an upper bound. Neighbours are counted within 1.32 times the cation's usual distance to its three nearest anions, and their means are over the cations. The mean bond length averages each kind of bond's median. The formation energy is from the elements' crystals and molecules, whose runs had their own cutoff and k-meshes, with no correction. The electrons' responses are plain r²SCAN's. ε∞ is from our DFT code, by perturbation theory on a 3×3×3 mesh, with the cells as VASP had relaxed them. The ions' part of κ is VASP's, with Born charges from a finite field at one k-point. The spectrum is VASP's, of independent electrons on a 3×3×3 mesh, with the empty bands raised by HSE06's shift. Tauc's line is fitted where α is 30,000 to 200,000 per cm, and no gap is given where it ends well below the cells' lowest transitions. The index is at 633 nm, from our DFT code's ε∞, with that spectrum's dispersion.", "check_against_measurements": {"summary": "Against measurements on dense films and bulk glasses of oxides and oxynitrides, this method's mean error, and its root-mean-square error in a change, were: density 1% low and 5% (45 cases); Young's modulus 18% low and 21% (29 cases); index 1% high and 3% (34 cases); dielectric constant κ 3% low and 37% (76 cases); Tauc gap 13% low and 23% (31 cases, and 1 with no value). Over amorphous materials of all sorts, they were 1% high and 2% for 50 bond lengths, and 1% high and 13% for 53 coordination numbers. No formation energy or thermal conductivity was compared. Those cases had ε∞ from VASP's finite field at one k-point, so the index and κ with our DFT code's ε∞ haven't been compared with measurements.", "properties": {"density": {"bar": "met", "least_change_taken_as_resolved": "12%"}, "Young's modulus": {"bar": "missed, with an error in a change of 21% (23% among films), against a bar of 11% and 64% for predicting no change", "least_change_taken_as_resolved": "26%"}, "refractive index": {"bar": "missed, with an error in a change of 4.1% among films, against a bar of 3.5% and 19% for predicting no change", "least_change_taken_as_resolved": "7%"}, "dielectric constant κ": {"bar": "missed, with an error in a change of 37% (45% among films), against a bar of 15% and 90% for predicting no change", "least_change_taken_as_resolved": "57%"}, "mean bond length": {"bar": "missed, with an error in a change of 2.7% among films, against a bar of 2% and 22% for predicting no change", "least_change_taken_as_resolved": "4%"}, "mean coordination number": {"bar": "missed, with an error in a change of 13% (15% among films), against a bar of 10% and 69% for predicting no change", "least_change_taken_as_resolved": "17%"}}}, "atoms_in_the_cell": {"In": 10, "O": 56, "Si": 2, "W": 3, "Zn": 28}, "density_g_per_cm3": 6.069, "youngs_modulus_gpa": 93.905, "mean_coordination": 4.674, "mean_bond_length_angstrom": 2.001, "formation_energy_ev_per_atom": -1.789, "static_dielectric_constant": 15.125, "refractive_index": 2.12, "bulk_modulus_gpa": 107.324, "shear_modulus_gpa": 34.673, "electronic_dielectric_constant": 4.26, "hse06_gap_between_levels_at_gamma_ev": 2.743, "failures": [], "structure_from_the_learned_potential": {"cubic_cell_side_angstrom": 10.729, "positions_angstrom": {"In": [[5.719, 3.316, 8.916], [5.961, 8.491, 5.998], [4.899, 7.159, 1.26], [10.123, 6.016, 9.28], [10.068, 3.043, 5.854], [5.468, 0.644, 0.933], [7.716, 5.443, 6.868], [1.778, 5.821, 6.488], [9.43, 8.2, 7.153], [2.954, 0.851, 9.346]], "O": [[2.507, 7.292, 10.082], [6.073, 6.43, 6.03], [2.359, 2.735, 4.007], [3.119, 5.715, 4.824], [10.415, 8.654, 5.224], [3.93, 5.354, 0.209], [1.111, 1.621, 8.842], [1.056, 9.907, 0.354], [10.703, 4.141, 9.833], [5.308, 3.334, 4.71], [7.974, 3.216, 4.964], [3.372, 7.191, 7.465], [4.352, 1.951, 8.288], [10.337, 2.816, 3.837], [9.145, 1.367, 9.8], [8.989, 5.779, 3.244], [6.774, 6.037, 0.957], [7.012, 0.928, 2.31], [4.057, 0.609, 2.56], [6.543, 1.268, 6.005], [9.947, 9.585, 8.673], [6.157, 9.111, 1.672], [1.046, 4.995, 1.946], [10.137, 0.907, 6.184], [8.794, 0.173, 3.973], [0.511, 5.925, 4.727], [8.282, 6.721, 8.528], [6.496, 3.706, 7.005], [0.2, 7.806, 2.719], [2.798, 2.913, 0.05], [5.369, 2.97, 0.379], [5.15, 7.572, 9.893], [1.305, 3.677, 6.581], [0.206, 1.912, 1.289], [3.037, 7.912, 2.032], [3.956, 3.984, 2.343], [4.954, 9.582, 7.526], [7.716, 9.399, 6.957], [2.61, 4.947, 8.526], [3.845, 8.806, 5.109], [8.837, 10.129, 1.398], [5.278, 5.38, 8.71], [0.435, 6.938, 7.699], [10.677, 7.363, 0.009], [1.981, 9.888, 8.207], [5.388, 6.638, 3.284], [9.334, 4.162, 7.426], [6.456, 9.709, 4.331], [8.481, 3.212, 1.784], [8.354, 8.208, 3.214], [7.491, 4.103, 9.685], [3.892, 10.361, 10.687], [1.507, 10.561, 3.394], [3.264, 0.685, 5.945], [8.818, 6.786, 5.665], [6.545, 0.073, 9.892]], "Si": [[6.553, 2.841, 5.641], [3.962, 3.815, 0.751]], "W": [[3.677, 6.346, 9.043], [10.019, 7.102, 4.148], [7.438, 9.77, 2.801]], "Zn": [[2.289, 4.591, 3.414], [0.222, 0.78, 10.437], [5.299, 9.428, 9.42], [3.518, 7.422, 3.866], [9.072, 3.144, 9.117], [6.814, 6.262, 9.731], [5.072, 5.323, 4.78], [1.352, 3.49, 8.567], [2.441, 2.332, 5.875], [10.646, 10.428, 4.454], [3.106, 9.192, 6.862], [4.957, 0.695, 6.92], [1.056, 1.702, 3.003], [8.848, 1.402, 1.021], [8.432, 2.082, 3.441], [1.026, 3.53, 0.64], [7.256, 6.492, 2.824], [3.335, 10.493, 4.221], [8.172, 0.153, 5.838], [9.982, 4.261, 2.55], [2.576, 9.912, 1.613], [0.366, 0.174, 7.659], [10.251, 8.906, 1.183], [8.252, 10.424, 9.181], [1.073, 8.642, 9.487], [1.481, 6.822, 1.233], [7.099, 4.1, 0.883], [4.202, 2.347, 3.397]]}}, "structure_relaxed_by_dft": {"cubic_cell_side_angstrom": 10.704, "positions_angstrom": {"In": [[5.707, 3.314, 8.909], [5.948, 8.481, 5.999], [4.895, 7.153, 1.27], [10.085, 5.972, 9.251], [10.056, 3.07, 5.826], [5.453, 0.654, 0.925], [7.691, 5.441, 6.857], [1.776, 5.815, 6.486], [9.413, 8.189, 7.143], [2.94, 0.831, 9.323]], "O": [[2.503, 7.297, 10.063], [6.044, 6.426, 6.039], [2.349, 2.712, 4.0], [3.097, 5.701, 4.826], [10.404, 8.636, 5.222], [3.909, 5.345, 0.214], [1.105, 1.609, 8.832], [1.056, 9.858, 0.33], [10.677, 4.114, 9.822], [5.285, 3.33, 4.716], [7.958, 3.24, 4.954], [3.368, 7.176, 7.437], [4.324, 1.961, 8.273], [10.316, 2.822, 3.816], [9.093, 1.341, 9.746], [8.969, 5.757, 3.246], [6.764, 6.049, 0.97], [7.013, 0.931, 2.292], [4.07, 0.612, 2.56], [6.54, 1.269, 5.991], [9.945, 9.562, 8.651], [6.13, 9.1, 1.671], [1.056, 4.969, 1.931], [10.127, 0.928, 6.151], [8.779, 0.182, 3.951], [0.487, 5.89, 4.749], [8.265, 6.734, 8.504], [6.488, 3.696, 7.005], [0.224, 7.776, 2.716], [2.805, 2.871, 0.078], [5.37, 2.976, 0.392], [5.137, 7.551, 9.878], [1.308, 3.673, 6.567], [0.178, 1.872, 1.269], [3.033, 7.882, 2.026], [3.953, 3.992, 2.356], [4.944, 9.564, 7.514], [7.703, 9.42, 6.998], [2.6, 4.931, 8.525], [3.853, 8.788, 5.097], [8.818, 10.085, 1.389], [5.271, 5.371, 8.696], [0.444, 6.933, 7.701], [10.633, 7.303, 0.013], [1.977, 9.866, 8.176], [5.373, 6.623, 3.294], [9.329, 4.186, 7.41], [6.462, 9.68, 4.338], [8.46, 3.216, 1.767], [8.358, 8.195, 3.214], [7.491, 4.114, 9.661], [3.874, 10.333, 10.673], [1.518, 10.52, 3.369], [3.265, 0.674, 5.93], [8.77, 6.801, 5.653], [6.516, 0.096, 9.858]], "Si": [[6.542, 2.844, 5.632], [3.954, 3.808, 0.764]], "W": [[3.671, 6.337, 9.025], [10.0, 7.087, 4.139], [7.431, 9.746, 2.791]], "Zn": [[2.266, 4.573, 3.426], [0.182, 0.731, 10.392], [5.276, 9.404, 9.406], [3.498, 7.403, 3.865], [9.054, 3.121, 9.084], [6.814, 6.268, 9.719], [5.047, 5.314, 4.79], [1.35, 3.474, 8.548], [2.436, 2.317, 5.874], [10.629, 10.402, 4.424], [3.095, 9.177, 6.836], [4.957, 0.703, 6.914], [1.05, 1.688, 2.975], [8.798, 1.399, 0.994], [8.412, 2.099, 3.426], [1.026, 3.488, 0.636], [7.238, 6.46, 2.861], [3.349, 10.467, 4.201], [8.172, 0.163, 5.82], [9.966, 4.26, 2.511], [2.561, 9.878, 1.599], [0.374, 0.183, 7.62], [10.224, 8.855, 1.159], [8.194, 10.39, 9.062], [1.051, 8.594, 9.429], [1.489, 6.793, 1.209], [7.073, 4.112, 0.886], [4.194, 2.343, 3.398]]}}, "run_times": ["r²SCAN response to a field in our DFT code, 3 runs (97 to 104 atoms): 27 to 41 s each on one H100."]}